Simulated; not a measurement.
{"formula": "Sr5Pd2Ge", "space_group": "I4/mcm", "property": "relaxed structure and formation energy", "method": {"name": "r²SCAN", "program": "dft", "known_error": "On alloys and other crystals with few anions or none in our tests, it missed measured formation enthalpies by 0.05 eV per atom and volumes by 1.5% on average. Its competing phases and elements may have used any of our builds. Put on one zero, their energies agreed within 0.13 meV per atom in nine of ten, but about one magnetic run in fifty ended in another state."}, "notes": ["A learned potential took the relaxation's first steps, and DFT finished it. No distortion of lower symmetry was looked for, except any that an order of spins or orbitals brings, so the crystal may be unstable against one.", "The hull is built from a list of measured and predicted phases of these elements, in the same method. Most of those were relaxed by a learned potential and then loosely by DFT, which in a few left the potential's cell as it was.", "In our tests the cohesive energies of 22 transition metals missed by 0.4 eV per atom on average, and a compound carries its elements' errors in proportion.", "The states at the Fermi level are averaged over about 0.1 eV.", "A label such as Sr1 counts that element's sites, in the structure's order.", "The formation energy is relative to fcc Sr (ferromagnetic in r²SCAN, unlike the real metal; the moments lower that metal by about 8 meV per Sr atom), fcc Pd (ferromagnetic in r²SCAN, unlike the real metal; the moments lower that metal by about 10 meV per Pd atom) and diamond Ge.", "Our list of phases has no other structure of this formula, so none was compared."], "caution": "Some of these results are doubtful; see the notes after them.", "structure": {"cell": {"a": 8.19, "c": 15.124}, "sites": [["Sr", "4c", 0, 0, 0], ["Sr", "16l", 0.1732, 0.6732, 0.1414], ["Pd", "8h", 0.3817, 0.8817, 0], ["Ge", "4a", 0, 0, 0.25]], "relaxed_in": "r²SCAN", "before_relaxation": {"source": "a calculated one from the Alexandria database", "space_group": "I4/mcm", "cell": {"a": 8.228, "c": 15.244}, "sites": [["Sr", "4c", 0, 0, 0], ["Sr", "16l", 0.1724, 0.6724, 0.1406], ["Pd", "8h", 0.3798, 0.8798, 0], ["Ge", "4a", 0, 0, 0.25]]}}, "values": {"formation_energy_eV_per_atom": -0.547, "energy_above_hull_meV_per_atom": 33, "cohesive_energy_eV_per_atom": 3.18, "band_gap_eV": 0.0, "states_at_fermi_level_per_eV_per_atom": 0.55, "unenhanced_sommerfeld_coefficient_mJ_per_K2_per_mol_of_atoms": 1.3, "density_g_per_cm3": 4.74, "volume_Å3_per_atom": 31.7, "magnetic_order": "ferromagnetic", "kind_of_order_is_decided_in_this_method": false, "net_moment_μB_per_formula_unit": 0.37, "dimensions_of_bonding": 3, "is_polar": false, "nearest_neighbours_Å": {"Pd–Pd": 2.74, "Sr–Pd": 3.23, "Sr–Ge": 3.45}, "neighbours": {"Sr1": "4 Pd at 3.27 Å, 8 Sr at 3.71 Å and 2 Ge at 3.78 Å", "Sr2": "3 Pd (1 at 3.23 and 2 at 3.24 Å), 2 Ge at 3.45 Å and 4 Sr (2 at 3.71, 1 at 3.74 and 1 at 4.01 Å)", "Pd": "1 Pd at 2.74 Å and 8 Sr (2 at 3.23, 4 at 3.24 and 2 at 3.27 Å)", "Ge": "10 Sr (8 at 3.45 and 2 at 3.78 Å)"}, "lowest_mixture_of_other_formulas": [{"formula": "Sr3Pd2", "space_group": "R-3", "share_of_atoms": 0.625, "formation_energy_eV_per_atom": -0.538, "structure_is_by_analogy": true}, {"formula": "Sr2Ge", "space_group": "Pnma", "share_of_atoms": 0.375, "formation_energy_eV_per_atom": -0.649, "structure_is_from": "the Materials Project"}], "energy_above_that_mixture_meV_per_atom": 33}, "notes_on_the_results": {"notes": ["The relaxed crystal is itself among the listed phases, one from Alexandria.", "The magnetic order is undecided, since no order with opposed spins was tried. DFT often gives a metal weak moments that the real one lacks, so this one's may not be real."]}, "run_times": {"relaxation_and_ground_state": ["The learned potential PET-MAD, first guess at the structure, which DFT may not use (16 atoms): 14 s on 4 vCPUs (AMD EPYC).", "r²SCAN single point, 4 runs (16 atoms): from 26 s (75 k-points, light settings) to 45 s (75 k-points, spin-polarised, light settings) on 4 vCPUs (Intel Xeon), summing to 2.4 min.", "r²SCAN single point, 2 runs (16 atoms, 200 k-points): 27 s and 38 s (spin-polarised) on 16 vCPUs (Intel Xeon).", "r²SCAN relaxation, 2 runs (16 atoms, 75 k-points): 15 s (4 steps) and 36 s (spin-polarised, 5 steps) on 16 vCPUs (Intel Xeon).", "r²SCAN single point with band energies (16 atoms, 200 k-points, bands at 61 k-points, spin-polarised): 70 s on 16 vCPUs (Intel Xeon).", "Together these used 60 vCPU-minutes."]}}